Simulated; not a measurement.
{"material": "amorphous SiO₂/largely crystalline HfO₂ with an oxide layer of 75% Al and 25% Li", "family": "dipole layers between amorphous silica and largely crystalline hafnia", "design": {"dopant": "Al", "codopant": "Li", "share": 25}, "added_cations_1e14_per_cm2": {"Al": 5.44, "Li": 1.81}, "method": "Learned potentials made this structure. NEP89 quenched the two films, and PET-MAD relaxed them, and then, with every mass set to 25 u, melted the middle of the stack at 5000 K, held it at 3200 K for 4.5 ps, cooled it to 1400 K in 9 ps and then to 100 K, and relaxed it. r²SCAN at 500 eV (PAW, Γ point, dipole correction) then relaxed it for up to 12 steps, towards 0.12 eV/Å. Atoms tagged 0 stayed where the potentials put them, and those tagged 2 moved as one body. The undoped stacks' and crystalline oxides' values were calculated beforehand in the DFT code, with the same PAW files. A threshold shift is the vacuum step of a blank, which is the same stack with a layer of HfO₂, less this stack's.", "check_against_measurements": "This method missed its check: for six elements, differences between mean shifts were 0.32 V off, where 0.25 was allowed and predicting no change gives 0.44. That supports a large change's direction, and not its size. The other quantities are unchecked. Measured with Al alone, in other stacks: +40 mV for each 10¹⁴/cm² (Suarez-Segovia et al., IEEE Electron Device Letters), and +0.12 V for 0.56 nm of its oxide (Zheng et al., IEEE Transactions on Electron Devices, 2022). No measured shift was compared for Li.", "limits": "There is no silicon channel, gate metal or fixed charge, and the layer was put at the interface by hand. The potentials have no explicit long-range electrostatics. PET-MAD's energies favour large dipoles more than r²SCAN's do, so it probably exaggerates differences between layers. The slab's free faces can set its gap. The melt's height is fixed by an assumed volume for each oxide, which the added thickness mostly repeats.", "note": "This is one small glass. Its step scatters from glass to glass by 0.6 to 1.2 V, depending on the layer, so only the mean of many is a prediction. A state's shares are as the DFT code divides it among the atoms, and another division would give other shares.", "zero_of_the_shifts": "The blank only adds HfO₂ to HfO₂, which should shift nothing, yet its vacuum step lies 0.26 ± 0.05 V from that of the stack with no layer, for an unknown cause. So the zero of these shifts is unsure by about that much, and those from the blank were mostly more negative than the measured ones.", "threshold_shift_of_all_cells_V": {"mean": -0.305, "standard_error": 0.081, "cells": 128, "mean_from_the_stack_with_no_layer": -0.041}, "r2SCAN": {"vacuum_step_hafnia_less_silica_eV": -1.386, "slab_gap_eV": 4.497, "highest_filled_state_shares": {"O": 0.95, "Si": 0.01, "Hf": 0.03, "Al": 0.01, "Li": 0.01}, "lowest_empty_state_shares": {"O": 0.39, "Si": 0.0, "Hf": 0.61, "Al": 0.0, "Li": 0.0}, "threshold_shift_V": -0.232, "largest_force_left_eV_per_angstrom": 0.105, "dopants": {"Al": {"effective_coordination_number": 3.97, "oxygen_bond_angstrom": 1.79, "share_of_its_oxygens_on_Si": 0.29, "share_of_its_oxygens_on_Hf": 0.59}, "Li": {"effective_coordination_number": 2.51, "oxygen_bond_angstrom": 1.937, "share_of_its_oxygens_on_Si": 0.25, "share_of_its_oxygens_on_Hf": 0.75}}, "Si_O_Si_bridges": 45, "oxygens_on_one_Si": 6, "O_O_bonds": 0}, "structure_from_the_learned_potentials": {"cell_angstrom": [10.5, 10.5, 28.0], "elements": "O O O O Si O Si O O O O O Si O O Si Si Si O Si Si O O O Si O Si O O Si O O O Si O O O O O Si Si O O Si O O O O O Si Si O O O O O O Si Si O Si O O O Si Si O O Si O O Si O O Hf Hf O O O O O O O O O Hf Hf O Hf O Hf Hf Hf Hf O O Hf O Hf O O O O O O O O Hf Hf O Hf Hf Hf O O O Hf O O O O O O Hf O Hf O O O O O O Hf Hf O O O Hf O O O O Hf Hf O O Al Al O O O Al O O Li Al Al O Li O Al O", "tags": "101100001101111010111001000011101101111100010001011101000000111001010010112112121122211212111222212212111212222211222221211211111212212111122212111111111111111111", "positions_angstrom": [[3.802, 7.692, 10.491], [8.443, 6.073, 7.671], [6.141, 5.033, 12.176], [5.138, 9.743, 11.668], [9.724, 2.888, 8.152], [2.887, 0.908, 7.857], [4.263, 3.494, 6.825], [10.034, 6.24, 5.661], [0.953, 9.588, 9.728], [2.341, 1.576, 10.135], [4.219, 4.968, 6.158], [10.135, 6.713, 10.005], [3.555, 1.754, 9.077], [5.291, 5.557, 9.783], [1.176, 6.003, 12.064], [7.697, 0.242, 5.682], [0.168, 2.408, 12.311], [8.454, 5.959, 6.038], [7.183, 1.041, 11.203], [2.107, 4.81, 11.557], [4.868, 4.795, 13.207], [3.634, 6.554, 8.02], [2.22, 6.694, 5.855], [9.074, 2.802, 11.954], [1.938, 1.7, 6.77], [7.77, 4.581, 5.448], [6.352, 8.117, 5.942], [4.83, 7.526, 5.797], [7.887, 5.667, 10.146], [5.924, 0.207, 10.602], [6.93, 3.374, 10.312], [3.028, 2.708, 6.069], [8.917, 8.849, 8.886], [9.143, 5.722, 9.121], [8.655, 2.882, 6.965], [9.06, 2.027, 9.407], [4.906, 6.082, 14.177], [3.444, 4.646, 12.458], [1.165, 3.494, 11.609], [8.096, 2.307, 10.711], [7.491, 9.409, 8.325], [9.236, 10.458, 5.238], [0.541, 7.594, 7.756], [1.505, 0.277, 10.681], [6.641, 9.567, 5.21], [3.904, 3.24, 8.417], [10.012, 4.357, 8.787], [6.563, 9.674, 9.578], [6.643, 8.289, 7.524], [3.847, 6.283, 9.6], [6.535, 4.924, 10.601], [2.595, 9.988, 11.587], [7.672, 0.173, 7.316], [0.469, 8.438, 12.002], [0.144, 10.117, 7.523], [0.609, 8.67, 5.355], [5.844, 3.1, 6.654], [0.024, 8.908, 8.604], [0.727, 7.261, 6.156], [7.322, 1.73, 5.13], [10.431, 6.967, 11.622], [0.434, 2.298, 13.885], [2.673, 5.274, 10.093], [1.306, 0.767, 5.598], [0.179, 10.134, 5.893], [3.765, 8.87, 11.614], [0.671, 2.4, 7.571], [9.167, 6.658, 12.56], [3.73, 6.478, 6.422], [7.495, 7.1, 5.396], [4.884, 1.154, 9.782], [7.357, 3.101, 6.036], [8.375, 5.891, 14.977], [2.982, 8.146, 15.634], [7.435, 7.098, 22.442], [0.79, 3.676, 18.752], [0.109, 6.327, 16.761], [8.583, 1.848, 22.87], [5.081, 3.617, 16.953], [8.909, 3.6, 21.057], [7.925, 6.444, 17.867], [10.129, 8.918, 19.302], [3.333, 5.345, 22.867], [0.935, 3.596, 20.864], [0.896, 8.848, 22.822], [0.668, 10.484, 18.452], [8.962, 2.116, 16.967], [8.584, 8.846, 22.87], [6.225, 3.406, 18.697], [6.184, 3.6, 20.857], [3.636, 8.782, 17.497], [4.868, 2.145, 15.436], [0.45, 7.238, 18.546], [7.435, 3.598, 22.443], [3.339, 8.852, 22.866], [6.142, 8.85, 22.811], [4.775, 8.85, 21.337], [6.241, 0.853, 14.969], [10.026, 8.849, 21.348], [3.338, 1.849, 22.866], [0.436, 8.909, 17.024], [3.654, 3.598, 21.049], [4.916, 8.802, 19.226], [0.666, 7.415, 14.465], [2.518, 10.07, 18.475], [3.659, 7.099, 21.057], [10.331, 5.385, 19.22], [4.774, 1.85, 21.336], [7.438, 0.097, 22.443], [0.894, 1.85, 22.825], [10.026, 1.849, 21.349], [2.188, 3.597, 22.447], [5.978, 0.113, 18.702], [10.418, 3.651, 16.998], [8.907, 7.102, 21.052], [6.138, 5.349, 22.814], [2.188, 7.098, 22.448], [6.185, 7.097, 20.855], [0.937, 7.101, 20.863], [5.31, 5.294, 19.1], [3.658, 0.101, 21.05], [2.686, 5.481, 15.814], [5.838, 8.401, 14.836], [2.193, 0.098, 22.448], [0.363, 0.951, 11.59], [6.35, 7.217, 18.645], [7.21, 1.496, 17.969], [10.319, 1.828, 19.087], [5.003, 1.846, 19.255], [0.89, 5.353, 22.815], [8.08, 3.804, 18.198], [8.58, 5.351, 22.866], [4.772, 5.348, 21.339], [3.796, 5.244, 17.367], [6.142, 1.851, 22.81], [7.082, 9.064, 17.803], [2.367, 7.101, 18.025], [8.922, 5.1, 16.749], [4.944, 7.047, 17.215], [8.911, 0.098, 21.057], [0.937, 0.097, 20.868], [6.186, 0.098, 20.857], [6.969, 9.719, 15.784], [10.022, 5.352, 21.342], [8.26, 3.349, 15.654], [8.754, 8.658, 14.93], [9.352, 7.152, 14.227], [1.612, 6.864, 15.881], [0.906, 10.091, 14.439], [4.918, 10.314, 16.988], [2.621, 4.11, 18.443], [4.288, 7.69, 14.504], [5.197, 3.452, 14.017], [8.755, 0.286, 16.105], [6.626, 6.642, 14.887], [1.427, 8.7, 13.436], [1.347, 1.275, 15.011], [3.301, 8.251, 13.086], [8.187, 4.135, 13.96], [3.043, 1.6, 15.154], [10.084, 9.669, 15.653], [0.533, 1.062, 16.625]]}, "structure_after_r2SCAN": {"cell_angstrom": [10.5, 10.5, 28.0], "elements": "O O O O Si O Si O O O O O Si O O Si Si Si O Si Si O O O Si O Si O O Si O O O Si O O O O O Si Si O O Si O O O O O Si Si O O O O O O Si Si O Si O O O Si Si O O Si O O Si O O Hf Hf O O O O O O O O O Hf Hf O Hf O Hf Hf Hf Hf O O Hf O Hf O O O O O O O O Hf Hf O Hf Hf Hf O O O Hf O O O O O O Hf O Hf O O O O O O Hf Hf O O O Hf O O O O Hf Hf O O Al Al O O O Al O O Li Al Al O Li O Al O", "tags": "101100001101111010111001000011101101111100010001011101000000111001010010112112121122211212111222212212111212222211222221211211111212212111122212111111111111111111", "positions_angstrom": [[3.802, 7.64, 10.479], [8.443, 6.073, 7.671], [6.122, 4.862, 12.14], [5.156, 9.678, 11.662], [9.724, 2.888, 8.152], [2.887, 0.908, 7.857], [4.263, 3.494, 6.825], [10.034, 6.24, 5.661], [0.96, 9.567, 9.722], [2.307, 1.592, 10.114], [4.219, 4.968, 6.158], [10.133, 6.696, 9.981], [3.544, 1.755, 9.08], [5.27, 5.506, 9.775], [1.182, 5.931, 12.036], [7.697, 0.242, 5.682], [0.136, 2.337, 12.291], [8.454, 5.959, 6.038], [7.162, 1.026, 11.201], [2.073, 4.723, 11.495], [4.82, 4.593, 13.135], [3.634, 6.554, 8.02], [2.22, 6.694, 5.855], [9.04, 2.739, 11.951], [1.938, 1.7, 6.77], [7.77, 4.581, 5.448], [6.352, 8.117, 5.942], [4.83, 7.526, 5.797], [7.865, 5.644, 10.137], [5.903, 0.184, 10.609], [6.952, 3.333, 10.21], [3.028, 2.708, 6.069], [8.914, 8.85, 8.886], [9.129, 5.711, 9.12], [8.655, 2.882, 6.965], [9.082, 2.0, 9.397], [4.819, 5.882, 14.103], [3.419, 4.455, 12.354], [1.093, 3.438, 11.571], [8.09, 2.266, 10.678], [7.491, 9.409, 8.325], [9.236, 10.458, 5.238], [0.541, 7.594, 7.756], [1.517, 0.26, 10.66], [6.641, 9.567, 5.21], [3.904, 3.24, 8.417], [10.012, 4.357, 8.787], [6.55, 9.689, 9.559], [6.643, 8.289, 7.524], [3.829, 6.241, 9.588], [6.526, 4.861, 10.561], [2.652, 9.988, 11.51], [7.672, 0.173, 7.316], [0.539, 8.366, 11.976], [0.144, 10.117, 7.523], [0.609, 8.67, 5.355], [5.844, 3.1, 6.654], [0.024, 8.908, 8.604], [0.727, 7.261, 6.156], [7.322, 1.73, 5.13], [10.454, 6.919, 11.588], [0.405, 2.186, 13.861], [2.642, 5.228, 10.048], [1.306, 0.767, 5.598], [0.179, 10.134, 5.893], [3.764, 8.83, 11.589], [0.671, 2.4, 7.571], [9.165, 6.609, 12.482], [3.73, 6.478, 6.422], [7.495, 7.1, 5.396], [4.848, 1.138, 9.813], [7.357, 3.101, 6.036], [8.333, 5.647, 14.841], [2.903, 7.934, 15.537], [7.33, 6.856, 22.354], [0.695, 3.444, 18.67], [-0.001, 6.105, 16.669], [8.478, 1.606, 22.782], [4.984, 3.381, 16.863], [8.804, 3.357, 20.969], [7.795, 6.213, 17.752], [10.031, 8.681, 19.218], [3.228, 5.102, 22.78], [0.83, 3.353, 20.776], [0.791, 8.605, 22.735], [0.574, 10.255, 18.381], [8.858, 1.898, 16.912], [8.479, 8.604, 22.782], [6.111, 3.17, 18.614], [6.079, 3.358, 20.77], [3.54, 8.575, 17.408], [4.813, 1.917, 15.346], [0.346, 7.004, 18.458], [7.33, 3.356, 22.356], [3.234, 8.61, 22.778], [6.038, 8.607, 22.723], [4.67, 8.608, 21.249], [6.175, 0.625, 14.871], [9.922, 8.606, 21.26], [3.233, 1.606, 22.778], [0.348, 8.698, 16.951], [3.549, 3.356, 20.961], [4.796, 8.568, 19.135], [0.614, 7.235, 14.42], [2.423, 9.855, 18.388], [3.554, 6.857, 20.969], [10.232, 5.149, 19.13], [4.669, 1.608, 21.249], [7.333, -0.145, 22.355], [0.789, 1.608, 22.737], [9.921, 1.607, 21.261], [2.083, 3.355, 22.359], [5.864, -0.11, 18.625], [10.304, 3.438, 16.929], [8.802, 6.859, 20.964], [6.033, 5.107, 22.726], [2.083, 6.856, 22.36], [6.08, 6.855, 20.768], [0.832, 6.859, 20.775], [5.194, 5.059, 19.013], [3.553, -0.141, 20.962], [2.585, 5.249, 15.728], [5.791, 8.183, 14.739], [2.088, -0.144, 22.361], [0.352, 0.892, 11.566], [6.236, 6.983, 18.55], [7.11, 1.261, 17.92], [10.209, 1.598, 19.012], [4.879, 1.611, 19.166], [0.786, 5.11, 22.727], [7.961, 3.577, 18.108], [8.476, 5.109, 22.779], [4.667, 5.106, 21.251], [3.706, 5.011, 17.263], [6.037, 1.609, 22.722], [6.964, 8.833, 17.729], [2.249, 6.889, 17.891], [8.809, 4.871, 16.65], [4.831, 6.824, 17.124], [8.806, -0.144, 20.97], [0.832, -0.145, 20.78], [6.081, -0.145, 20.769], [6.892, 9.502, 15.714], [9.917, 5.109, 21.255], [8.135, 3.105, 15.585], [8.692, 8.441, 14.887], [9.318, 6.952, 14.177], [1.534, 6.642, 15.831], [0.836, 9.93, 14.403], [4.832, 10.099, 16.892], [2.512, 3.91, 18.354], [4.235, 7.499, 14.432], [5.133, 3.24, 13.936], [8.664, 0.07, 16.051], [6.612, 6.46, 14.627], [1.418, 8.538, 13.46], [1.272, 1.109, 14.968], [3.277, 8.185, 13.043], [8.104, 3.856, 13.879], [2.98, 1.392, 15.104], [10.008, 9.482, 15.594], [0.448, 0.866, 16.566]]}, "run_times": ["melt and quench of 2 cells with the learned potential PET-MAD, 64 runs (162 atoms): 2,732 to 5,122 s each on 4 vCPUs (AMD EPYC, Intel Xeon).", "r²SCAN relaxation, 128 runs (162 atoms): 128 to 1,038 s each on 16 vCPUs (AMD EPYC, Intel Xeon).", "HSE06 single point, 4 runs (162 atoms): 562 to 957 s each on 16 vCPUs (AMD EPYC, Intel Xeon)."]}